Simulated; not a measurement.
{"material": "amorphous SiO₂/largely crystalline HfO₂ with an oxide layer of 75% Sn and 25% Li", "family": "dipole layers between amorphous silica and largely crystalline hafnia", "design": {"dopant": "Sn", "codopant": "Li", "share": 25}, "added_cations_1e14_per_cm2": {"Li": 1.81, "Sn": 5.44}, "method": "Learned potentials made this structure. NEP89 quenched the two films, and PET-MAD relaxed them, and then, with every mass set to 25 u, melted the middle of the stack at 5000 K, held it at 3200 K for 4.5 ps, cooled it to 1400 K in 9 ps and then to 100 K, and relaxed it. r²SCAN at 500 eV (PAW, Γ point, dipole correction) then relaxed it for up to 12 steps, towards 0.12 eV/Å. Atoms tagged 0 stayed where the potentials put them, and those tagged 2 moved as one body. The undoped stacks' and crystalline oxides' values were calculated beforehand in the DFT code, with the same PAW files. A threshold shift is the vacuum step of a blank, which is the same stack with a layer of HfO₂, less this stack's.", "check_against_measurements": "This method missed its check: for six elements, differences between mean shifts were 0.32 V off, where 0.25 was allowed and predicting no change gives 0.44. That supports a large change's direction, and not its size. The other quantities are unchecked. No measured shift was compared for Li. No measured shift was compared for Sn.", "limits": "There is no silicon channel, gate metal or fixed charge, and the layer was put at the interface by hand. The potentials have no explicit long-range electrostatics. PET-MAD's energies favour large dipoles more than r²SCAN's do, so it probably exaggerates differences between layers. The slab's free faces can set its gap. The melt's height is fixed by an assumed volume for each oxide, which the added thickness mostly repeats.", "note": "This is one small glass. Its step scatters from glass to glass by 0.6 to 1.2 V, depending on the layer, so only the mean of many is a prediction. A state's shares are as the DFT code divides it among the atoms, and another division would give other shares.", "zero_of_the_shifts": "The blank only adds HfO₂ to HfO₂, which should shift nothing, yet its vacuum step lies 0.26 ± 0.05 V from that of the stack with no layer, for an unknown cause. So the zero of these shifts is unsure by about that much, and those from the blank were mostly more negative than the measured ones.", "threshold_shift_of_all_cells_V": {"mean": -0.307, "standard_error": 0.076, "cells": 122, "mean_from_the_stack_with_no_layer": -0.059}, "r2SCAN": {"vacuum_step_hafnia_less_silica_eV": -1.78, "slab_gap_eV": 3.008, "highest_filled_state_shares": {"O": 0.96, "Si": 0.02, "Hf": 0.01, "Sn": 0.01, "Li": 0.0}, "lowest_empty_state_shares": {"O": 0.58, "Si": 0.03, "Hf": 0.07, "Sn": 0.31, "Li": 0.01}, "threshold_shift_V": 0.318, "largest_force_left_eV_per_angstrom": 0.048, "dopants": {"Li": {"effective_coordination_number": 2.99, "oxygen_bond_angstrom": 1.964, "share_of_its_oxygens_on_Si": 0.5, "share_of_its_oxygens_on_Hf": 0.67}, "Sn": {"effective_coordination_number": 5.27, "oxygen_bond_angstrom": 2.04, "share_of_its_oxygens_on_Si": 0.42, "share_of_its_oxygens_on_Hf": 0.62}}, "Si_O_Si_bridges": 41, "oxygens_on_one_Si": 14, "O_O_bonds": 0}, "structure_from_the_learned_potentials": {"cell_angstrom": [10.5, 10.5, 29.0], "elements": "O Si O O O O O O O O O O O Si Si Si O O Si Si O O O O Si Si O Si Si O Si O Si O O O O Si O Si Si O O O Si O O O O O Si O O O O O O O Si O Si O Si O O Si Si Si Si O O O Hf O O Hf Hf O O O O O O O O O O O O Hf O O O Hf O Hf O O O O O O Hf O Hf O O Hf Hf Hf O O Hf O O O Hf Hf O O O O Hf O Hf Hf O Hf O Hf O Hf O O Hf Hf O O O Hf O O O Hf Sn O O Li Sn Sn O O O Sn O O O O O O Sn O Li Sn O", "tags": "011001110001000011001101111100011001001110000010100101100001111000110011111211222221112122211112112122211122112122221122112121221122211222111212111111111111111111111", "positions_angstrom": [[9.02, 7.674, 6.308], [7.254, 6.667, 14.616], [2.924, 7.84, 11.157], [6.569, 7.898, 8.918], [5.704, 0.952, 7.96], [7.104, 1.885, 11.79], [7.108, 6.249, 13.035], [2.933, 1.71, 9.816], [7.184, 9.766, 6.371], [5.627, 4.313, 5.742], [6.888, 3.154, 7.627], [4.564, 5.871, 13.137], [9.786, 10.264, 6.268], [10.114, 6.482, 6.647], [3.222, 9.884, 6.589], [6.782, 3.162, 5.999], [8.408, 7.69, 10.658], [1.518, 9.077, 13.126], [4.653, 4.762, 7.008], [9.652, 3.538, 6.283], [5.718, 6.052, 10.698], [0.444, 7.825, 10.487], [3.261, 10.345, 8.141], [6.831, 10.213, 12.91], [5.737, 6.662, 12.212], [1.86, 7.054, 10.187], [1.928, 10.072, 10.58], [9.747, 7.528, 11.539], [9.175, 4.836, 8.905], [6.327, 1.685, 5.508], [5.993, 0.391, 6.436], [7.504, 10.12, 10.33], [4.25, 1.782, 10.764], [0.166, 2.249, 6.142], [3.303, 5.57, 6.584], [10.021, 6.052, 12.143], [5.41, 5.811, 7.974], [2.508, 6.942, 7.001], [5.369, 2.76, 10.004], [6.618, 0.372, 11.41], [7.795, 8.74, 9.594], [2.224, 7.022, 8.593], [3.272, 8.268, 6.508], [9.987, 6.098, 8.239], [8.67, 9.215, 6.799], [1.891, 0.118, 5.967], [8.705, 7.321, 14.999], [4.352, 3.371, 7.845], [10.235, 9.693, 15.195], [10.084, 5.055, 5.836], [0.534, 0.724, 6.671], [9.858, 4.306, 10.245], [1.067, 7.062, 6.289], [3.973, 2.331, 12.257], [2.415, 5.084, 14.31], [8.748, 9.251, 8.42], [8.274, 3.358, 5.427], [9.363, 3.619, 7.866], [5.638, 2.512, 8.433], [6.168, 7.805, 14.94], [9.867, 8.317, 14.389], [3.74, 10.078, 12.711], [0.347, 4.851, 11.398], [4.597, 10.316, 5.868], [0.81, 0.624, 8.3], [6.348, 6.304, 9.174], [3.625, 6.088, 14.478], [2.556, 9.293, 11.895], [2.168, 0.381, 9.19], [7.698, 5.417, 9.169], [0.674, 7.454, 15.027], [1.678, 5.518, 10.704], [3.631, 7.345, 17.281], [4.06, 2.622, 16.194], [7.217, 8.572, 19.945], [1.948, 0.791, 23.14], [3.69, 2.528, 18.241], [2.317, 1.19, 18.796], [3.697, 7.19, 23.572], [3.697, 9.996, 23.513], [7.196, 9.998, 23.52], [7.199, 1.94, 23.571], [3.698, 4.747, 23.518], [5.701, 0.698, 14.783], [7.06, 3.47, 19.93], [3.635, 9.056, 19.8], [8.937, 4.794, 21.564], [7.194, 5.252, 15.504], [8.946, 7.515, 21.756], [8.946, 0.793, 23.143], [5.446, 10.042, 21.559], [3.495, 10.319, 15.214], [5.548, 3.211, 14.067], [0.428, 2.111, 18.145], [3.899, 6.136, 18.939], [1.948, 6.041, 23.145], [2.225, 8.874, 17.264], [5.107, 1.208, 18.884], [8.936, 10.042, 21.558], [5.174, 8.432, 17.703], [7.195, 4.749, 23.526], [5.446, 4.793, 21.563], [5.448, 0.792, 23.144], [10.218, 4.972, 15.092], [3.843, 1.646, 14.272], [0.15, 0.171, 18.186], [3.697, 1.938, 23.57], [0.198, 3.378, 22.045], [8.946, 4.426, 19.438], [1.841, 5.051, 19.341], [1.945, 4.789, 21.562], [0.019, 2.586, 16.251], [3.699, 8.627, 22.042], [1.948, 2.263, 21.753], [5.448, 7.514, 21.759], [1.945, 10.038, 21.557], [5.591, 5.142, 19.545], [8.998, 7.62, 19.433], [0.195, 9.997, 23.51], [0.198, 7.19, 23.57], [7.469, 5.977, 19.377], [8.936, 2.533, 18.515], [0.198, 8.626, 22.04], [10.328, 5.992, 19.563], [7.197, 3.383, 22.047], [1.757, 9.744, 19.146], [7.199, 7.191, 23.573], [3.698, 3.378, 22.044], [0.335, 3.512, 19.872], [5.644, 9.652, 19.191], [0.199, 1.938, 23.569], [8.946, 6.044, 23.148], [5.45, 2.265, 21.758], [9.233, 4.929, 17.448], [5.222, 9.316, 13.968], [5.448, 6.042, 23.148], [8.948, 2.266, 21.756], [0.196, 4.748, 23.516], [1.964, 3.636, 17.943], [6.98, 1.98, 18.342], [9.425, 7.842, 17.544], [1.947, 7.512, 21.755], [8.705, 2.746, 14.137], [7.197, 8.632, 22.044], [1.841, 9.246, 15.133], [3.384, 7.654, 14.974], [5.117, 0.398, 10.788], [9.43, 9.792, 17.064], [5.566, 4.003, 15.914], [1.017, 3.658, 14.331], [0.692, 3.674, 12.405], [9.52, 8.476, 12.831], [3.708, 3.755, 19.905], [7.078, 1.767, 13.768], [1.947, 1.989, 14.412], [0.215, 8.636, 19.942], [7.132, 2.671, 16.415], [5.454, 8.202, 12.286], [5.49, 3.89, 17.965], [1.694, 6.255, 17.608], [8.837, 3.668, 15.89], [7.27, 0.091, 18.241], [4.921, 3.967, 12.396], [10.449, 6.382, 16.624], [4.391, 5.679, 15.919]]}, "structure_after_r2SCAN": {"cell_angstrom": [10.5, 10.5, 29.0], "elements": "O Si O O O O O O O O O O O Si Si Si O O Si Si O O O O Si Si O Si Si O Si O Si O O O O Si O Si Si O O O Si O O O O O Si O O O O O O O Si O Si O Si O O Si Si Si Si O O O Hf O O Hf Hf O O O O O O O O O O O O Hf O O O Hf O Hf O O O O O O Hf O Hf O O Hf Hf Hf O O Hf O O O Hf Hf O O O O Hf O Hf Hf O Hf O Hf O Hf O O Hf Hf O O O Hf O O O Hf Sn O O Li Sn Sn O O O Sn O O O O O O Sn O Li Sn O", "tags": "011001110001000011001101111100011001001110000010100101100001111000110011111211222221112122211112112122211122112122221122112121221122211222111212111111111111111111111", "positions_angstrom": [[9.02, 7.674, 6.308], [7.246, 6.606, 14.517], [2.946, 7.861, 11.114], [6.569, 7.898, 8.918], [5.704, 0.952, 7.96], [7.048, 1.813, 11.753], [7.037, 6.195, 12.952], [2.915, 1.731, 9.766], [7.184, 9.766, 6.371], [5.627, 4.313, 5.742], [6.888, 3.154, 7.627], [4.491, 5.745, 13.054], [9.786, 10.264, 6.268], [10.114, 6.482, 6.647], [3.222, 9.884, 6.589], [6.782, 3.162, 5.999], [8.412, 7.662, 10.619], [1.541, 9.051, 13.072], [4.653, 4.762, 7.008], [9.652, 3.538, 6.283], [5.66, 6.029, 10.656], [0.459, 7.827, 10.453], [3.261, 10.345, 8.141], [6.77, 10.118, 12.856], [5.645, 6.599, 12.173], [1.873, 7.051, 10.177], [1.934, 10.099, 10.584], [9.756, 7.527, 11.487], [9.175, 4.836, 8.905], [6.327, 1.685, 5.508], [5.993, 0.391, 6.436], [7.476, 10.092, 10.307], [4.23, 1.76, 10.705], [0.166, 2.249, 6.142], [3.303, 5.57, 6.584], [10.029, 6.07, 12.131], [5.41, 5.811, 7.974], [2.508, 6.942, 7.001], [5.368, 2.749, 10.006], [6.558, 0.309, 11.369], [7.797, 8.725, 9.576], [2.224, 7.022, 8.593], [3.272, 8.268, 6.508], [9.987, 6.098, 8.239], [8.67, 9.215, 6.799], [1.891, 0.118, 5.967], [8.702, 7.257, 14.841], [4.352, 3.371, 7.845], [10.22, 9.646, 15.118], [10.084, 5.055, 5.836], [0.534, 0.724, 6.671], [9.862, 4.321, 10.248], [1.067, 7.062, 6.289], [3.928, 2.305, 12.187], [2.446, 4.853, 14.377], [8.748, 9.251, 8.42], [8.274, 3.358, 5.427], [9.363, 3.619, 7.866], [5.638, 2.512, 8.433], [6.174, 7.729, 14.91], [9.857, 8.288, 14.285], [3.744, 10.116, 12.707], [0.352, 4.852, 11.403], [4.597, 10.316, 5.868], [0.81, 0.624, 8.3], [6.348, 6.304, 9.174], [3.589, 5.944, 14.419], [2.584, 9.302, 11.86], [2.168, 0.381, 9.19], [7.698, 5.417, 9.169], [0.671, 7.413, 14.87], [1.692, 5.528, 10.733], [3.634, 7.264, 17.153], [4.037, 2.538, 16.016], [7.221, 8.452, 19.725], [1.956, 0.667, 22.918], [3.708, 2.404, 18.054], [2.323, 1.104, 18.637], [3.705, 7.066, 23.35], [3.705, 9.873, 23.29], [7.204, 9.875, 23.298], [7.207, 1.816, 23.348], [3.706, 4.623, 23.296], [5.711, 0.626, 14.751], [7.083, 3.332, 19.716], [3.638, 8.92, 19.569], [8.946, 4.67, 21.342], [7.201, 5.172, 15.373], [8.954, 7.391, 21.534], [8.955, 0.669, 22.92], [5.454, 9.918, 21.337], [3.534, 10.188, 15.184], [5.578, 3.128, 13.925], [0.454, 2.03, 17.927], [3.907, 6.019, 18.778], [1.956, 5.918, 22.922], [2.204, 8.776, 17.125], [5.138, 1.08, 18.656], [8.944, 9.918, 21.336], [5.198, 8.346, 17.492], [7.203, 4.626, 23.304], [5.454, 4.67, 21.341], [5.457, 0.668, 22.922], [10.222, 4.927, 14.893], [3.829, 1.514, 14.125], [0.176, 0.1, 17.964], [3.705, 1.814, 23.348], [0.206, 3.254, 21.822], [8.956, 4.31, 19.225], [1.861, 4.938, 19.132], [1.953, 4.665, 21.34], [0.043, 2.591, 16.029], [3.707, 8.503, 21.819], [1.956, 2.139, 21.531], [5.456, 7.391, 21.537], [1.953, 9.914, 21.335], [5.606, 5.016, 19.339], [9.008, 7.493, 19.227], [0.203, 9.873, 23.288], [0.206, 7.066, 23.348], [7.471, 5.846, 19.171], [8.962, 2.439, 18.258], [0.206, 8.503, 21.818], [10.337, 5.872, 19.385], [7.206, 3.259, 21.825], [1.754, 9.664, 18.976], [7.207, 7.067, 23.351], [3.706, 3.254, 21.822], [0.348, 3.384, 19.651], [5.67, 9.551, 18.974], [0.207, 1.814, 23.347], [8.954, 5.92, 22.925], [5.458, 2.141, 21.536], [9.25, 4.856, 17.264], [5.202, 9.236, 13.982], [5.457, 5.919, 22.926], [8.956, 2.142, 21.534], [0.204, 4.624, 23.293], [1.991, 3.536, 17.728], [7.015, 1.86, 18.111], [9.44, 7.74, 17.353], [1.956, 7.388, 21.533], [8.733, 2.644, 13.985], [7.205, 8.508, 21.822], [1.829, 9.192, 15.058], [3.334, 7.51, 14.891], [5.063, 0.356, 10.731], [9.363, 9.716, 16.941], [5.554, 3.905, 15.749], [1.01, 3.461, 14.288], [0.694, 3.647, 12.379], [9.52, 8.523, 12.74], [3.731, 3.628, 19.698], [7.082, 1.671, 13.716], [1.918, 1.753, 14.277], [0.209, 8.539, 19.726], [7.16, 2.582, 16.2], [5.329, 8.128, 12.306], [5.519, 3.748, 17.776], [1.699, 6.159, 17.434], [8.814, 3.672, 15.672], [7.33, -0.025, 18.03], [4.991, 3.875, 12.251], [10.474, 6.297, 16.422], [4.442, 5.598, 15.827]]}, "run_times": ["melt and quench of 2 cells with the learned potential PET-MAD, 64 runs (165 atoms): 2,043 to 7,352 s each on 4 vCPUs (AMD EPYC, Intel Xeon).", "r²SCAN relaxation, 126 runs (165 atoms): 115 to 735 s each on 16 vCPUs (AMD EPYC, Intel Xeon).", "HSE06 single point, 3 runs (165 atoms): 440 to 572 s each on 16 vCPUs (AMD EPYC)."]}